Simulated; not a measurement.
{"formula": "Cr2IrB2", "space_group": "Cmcm", "property": "relaxed structure and formation energy", "method": {"name": "r²SCAN", "program": "dft", "known_error": "On magnetic metals in our tests, it missed measured formation enthalpies by 0.08 eV per atom and volumes by 2% on average. Its competing phases and elements may have used one too. Put on one zero, their energies agreed within 0.13 meV per atom in nine of ten, but about one magnetic run in fifty ended in another state."}, "notes": ["A learned potential took the relaxation's first steps, and DFT finished it. No distortion of lower symmetry was looked for, except any that an order of spins or orbitals brings, so the crystal may be unstable against one.", "The values with spin–orbit coupling rest on a further run, with no atom moved and the spins started along c. All the others leave it out.", "The hull is built from a list of measured and predicted phases of these elements, in the same method. Most of those were relaxed by a learned potential and then loosely by DFT, which in a few left the potential's cell as it was.", "In our tests the cohesive energies of 22 transition metals missed by 0.4 eV per atom on average, and a compound carries its elements' errors in proportion.", "The states at the Fermi level are averaged over about 0.1 eV.", "A label such as Cr1 counts that element's sites, in the structure's order.", "r²SCAN puts the magnetic metals Cr, Fe and Co too low in energy beside many of their compounds, so one that has been made can seem unstable, most of all where that element is among its competing phases. In our tests, the formation energies of CoSb, Co₂P, Zr₂Co, HfCo₂, FeGe, FeSi and Cr₃Si lay about 0.1 to 0.2 eV per atom above measured ones, but those of Pt's alloys with Cr or Fe (CrPt₃, FePt, FePt₃ and Fe₃Pt) lay about as far below.", "A non-collinear magnetic order, of which none was calculated, may be lower.", "r²SCAN can give a metal moments that are too large, or that the real one lacks, and can choose the wrong order."], "values": {"formation_energy_eV_per_atom": -0.372, "energy_above_hull_meV_per_atom": 2, "cohesive_energy_eV_per_atom": 5.67, "band_gap_eV": 0.0, "states_at_fermi_level_per_eV_per_atom": 0.38, "unenhanced_sommerfeld_coefficient_mJ_per_K2_per_mol_of_atoms": 0.9, "density_g_per_cm3": 10.61, "volume_Å3_per_atom": 9.94, "magnetic_order": "antiferromagnetic", "kind_of_order_is_decided_in_this_method": true, "net_moment_μB_per_formula_unit": 0.0, "formation_energy_with_spin_orbit_eV_per_atom": -0.37, "band_gap_with_spin_orbit_eV": 0.0, "states_at_fermi_level_with_spin_orbit_per_eV_per_atom": 0.4, "dimensions_of_bonding": 3, "is_polar": false, "nearest_neighbours_Å": {"B–B": 1.77, "Ir–B": 2.12, "Cr–B": 2.18}, "neighbours": {"Cr1": "6 B (4 at 2.24 and 2 at 2.51 Å), 4 Ir at 2.64 Å and 5 Cr (1 at 2.70, 2 at 2.74 and 2 at 2.95 Å)", "Cr2": "8 B (4 at 2.18 and 4 at 2.19 Å), 7 Cr at 2.70 to 2.95 Å and 2 Ir at 2.78 Å", "Cr3": "5 B (2 at 2.20, 2 at 2.24 and 1 at 2.59 Å), 5 Cr (2 at 2.68, 1 at 2.75 and 2 at 2.95 Å) and 5 Ir (2 at 2.74, 1 at 2.75 and 2 at 2.77 Å)", "Ir": "3 B (2 at 2.12 and 1 at 2.26 Å), 8 Cr at 2.64 to 2.78 Å and 3 Ir (1 at 2.75 and 2 at 2.95 Å)", "B1": "1 B at 1.77 Å, 2 Ir at 2.12 Å and 6 Cr (4 at 2.19 to 2.20 and 2 at 2.51 to 2.59 Å)", "B2": "2 B at 1.77 and 1.88 Å (111° apart), 6 Cr (2 at 2.18 and 4 at 2.24 Å) and 1 Ir at 2.26 Å"}, "lowest_mixture_of_other_formulas": [{"formula": "CrB", "space_group": "I4_1/amd", "share_of_atoms": 0.708, "formation_energy_eV_per_atom": -0.424, "structure_is_from": "the Materials Project"}, {"formula": "CrIr3", "space_group": "Pm-3m", "share_of_atoms": 0.185, "formation_energy_eV_per_atom": -0.249, "structure_is_from": "the Materials Project"}, {"formula": "Ir4B3", "space_group": "Fmm2", "share_of_atoms": 0.108, "formation_energy_eV_per_atom": -0.26, "structure_is_from": "our own calculations"}], "energy_above_that_mixture_meV_per_atom": 2}, "structure": {"cell": {"a": 2.948, "b": 10.011, "c": 13.476}, "sites": [["Cr", "4c", 0, 0.0072, 0.25], ["Cr", "4c", 0, 0.7376, 0.25], ["Cr", "8f", 0, 0.17, 0.5578], ["Ir", "8f", 0, 0.4406, 0.5922], ["B", "8f", 0, 0.2023, 0.1326], ["B", "8f", 0, 0.367, 0.1804]], "relaxed_in": "r²SCAN", "before_relaxation": {"source": "a calculated one from the Materials Project", "space_group": "Cmcm", "cell": {"a": 2.89, "b": 10.094, "c": 13.463}, "sites": [["Cr", "4c", 0, 0.0016, 0.25], ["Cr", "4c", 0, 0.7312, 0.25], ["Cr", "8f", 0, 0.1747, 0.5585], ["Ir", "8f", 0, 0.4439, 0.589], ["B", "8f", 0, 0.2019, 0.1303], ["B", "8f", 0, 0.3648, 0.1817]]}}, "notes_on_the_results": {"notes": ["The formation energy is relative to antiferromagnetic bcc Cr, fcc Ir and α-rhombohedral B.", "Another structure of this formula, one from the Materials Project in space group Pnnm, lies 31 meV per atom above the crystal.", "The relaxed crystal is itself among the listed phases, one from the Materials Project, and the Materials Project or the COD lists a sample in its space group."]}, "run_times": {"relaxation_and_ground_state": ["r²SCAN single point (20 atoms, 54 k-points, spin-polarised): 61 s on 4 vCPUs (AMD EPYC).", "r²SCAN single point, 24 runs (spin-polarised, light settings): from 52 s (40 atoms, 162 k-points) to 5.1 min (20 atoms, 216 k-points) on 16 vCPUs (AMD EPYC), summing to 47 min.", "r²SCAN relaxation, 8 runs (spin-polarised): from 37 s (20 atoms, 216 k-points, 3 steps) to 1.8 min (20 atoms, 216 k-points, 9 steps) on 16 vCPUs (AMD EPYC), summing to 9.8 min.", "r²SCAN single point, 46 runs: from 9 s (20 atoms, 324 k-points, light settings) to 1.8 min (40 atoms, 162 k-points, spin-polarised, light settings) on 16 vCPUs, summing to 33 min.", "r²SCAN single point with band energies (40 atoms, 216 k-points, bands at 138 k-points, spin-polarised): 1.9 min on 16 vCPUs (AMD EPYC).", "r²SCAN single point with density of states (40 atoms, 72 k-points, 576-point k-mesh for the density of states, spin-polarised): 77 s on 16 vCPUs (AMD EPYC).", "r²SCAN+SOC single point with density of states (40 atoms, 72 k-points, 576-point k-mesh for the density of states): 32 min on 16 vCPUs (AMD EPYC).", "Together these used 33 vCPU-hours."]}}